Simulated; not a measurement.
{"material": "amorphous La₂Sn₂O₇ on 4H-SiC", "family": "amorphous insulators on GaN and silicon carbide", "design": {"channel": "4H-SiC", "host": "La", "guest": "Sn", "share": 0.5, "nitrogen": 0}, "what": "one cell of amorphous La₂Sn₂O₇", "formula": "La18Sn18O63", "method": "Quenched from the melt with the learned potential PET-MAD, which also gave the vibrations, and relaxed with its cell in r²SCAN (our DFT code). The gap with vibrations is from one snapshot, so its difference from the gap at rest is noisy. A gap is at Γ. It passes over one filled level for every 20 anions, and up to as many empty ones that are spread over fewer than ten atoms. The optical permittivity is from r²SCAN in VASP.", "check_against_measurements": {"summary": "Barriers for holes were compared with 18 photoemission values from three groups, mostly of simple oxides on GaN. A change of insulator within one group's values was 0.63 eV off, against 1.03 eV for predicting no change, but among the metal oxides alone it was hardly better than predicting no change. Barriers for electrons failed the same check (1.6 eV off, no better than no change), and oxynitrides, the interface's own dipole and the other properties are unchecked.", "properties": {"barrier for holes": {"bar": "missed, with an error in a change of 0.63 eV, where 0.5 was allowed and predicting no change gives 1.03", "least_change_taken_as_resolved": "0.65 eV"}}, "failed": {"barrier for electrons": "an error in a change of 1.63 eV, against a bar of 0.50 and 1.60 for predicting no change"}}, "known_limit": "Against 12 measured cases on GaN and SiC, ten of this method's conduction edges were within about 0.8 eV, as often high as low. MgO's was about 3 eV too low, and that of an oxide of Al and Ti 1.5 eV too high. So a change in the barrier for electrons between insulators was no better than predicting none.", "caveats": ["By our own rule, a cell is partly crystallised if its cations' strongest Bragg peak is over half a perfect crystal's. Glassy ones have 0.15 to 0.4 of it, and some lie between.", "The hybrid's gaps of these glasses can miss those of real films by about 2 eV either way. Silica's is 9.9 eV against a measured 8.9 (Afanas'ev and Stesmans, 2000), and MgO's barriers on GaN are 2.3 eV for holes and 0.1 for electrons, against a measured 1.2 and 2.8 (Supardan and colleagues, 2019)."], "quench_ps": 14.1, "partly_crystallised": false, "density_g_cm3": 6.255, "optical_permittivity_zz": 4.108, "gap_ev": {"r2scan": 2.324, "hse06": 3.253, "dielectric_dependent_pbe0": 3.929, "dielectric_dependent_pbe0_with_vibrations": 3.739}, "cations": {"La": {"anions_around": 7.167, "median_bond_angstrom": 2.512}, "Sn": {"anions_around": 5.444, "median_bond_angstrom": 2.053}}, "largest_force_left_ev_angstrom": 0.022, "structure_from_learned_potential": {"lattice_angstrom": [[11.45, 0.0, 0.0], [0.0, 11.45, 0.0], [0.0, 0.0, 11.45]], "sites_fractional": [["O", 0.2235, 0.6288, 0.2737], ["La", 0.4672, 0.3198, 0.1337], ["La", 0.6288, 0.6033, 0.432], ["La", 0.5274, 0.2366, 0.4609], ["O", 0.4571, 0.5126, 0.1226], ["O", 0.6067, 0.1877, 0.0457], ["O", 0.2249, 0.4842, 0.8045], ["La", 0.9396, 0.0177, 0.7938], ["La", 0.4219, 0.924, 0.9828], ["Sn", 0.1959, 0.2369, 0.9912], ["O", 0.6617, 0.3987, 0.478], ["O", 0.8067, 0.2796, 0.6851], ["La", 0.6351, 0.6553, 0.7929], ["Sn", 0.2391, 0.7733, 0.1755], ["O", 0.8021, 0.359, 0.9221], ["O", 0.6215, 0.4506, 0.7352], ["O", 0.6802, 0.5734, 0.9654], ["O", 0.8016, 0.8519, 0.8093], ["Sn", 0.3161, 0.0379, 0.2212], ["O", 0.2232, 0.7668, 0.6152], ["Sn", 0.8354, 0.5137, 0.998], ["La", 0.9169, 0.748, 0.6456], ["O", 0.0889, 0.1415, 0.5336], ["O", 0.0497, 0.1568, 0.0747], ["O", 0.0443, 0.908, 0.6412], ["Sn", 0.1968, 0.1697, 0.6853], ["O", 0.4929, 0.9895, 0.1836], ["Sn", 0.1905, 0.892, 0.7424], ["O", 0.7367, 0.9481, 0.092], ["La", 0.8801, 0.7759, 0.2927], ["O", 0.391, 0.5595, 0.552], ["O", 0.2985, 0.8783, 0.3166], ["Sn", 0.7531, 0.4291, 0.623], ["O", 0.7636, 0.6043, 0.6137], ["O", 0.8492, 0.1798, 0.4178], ["O", 0.1396, 0.0507, 0.8125], ["O", 0.3914, 0.3884, 0.3506], ["La", 0.1353, 0.9259, 0.4586], ["O", 0.2386, 0.3798, 0.0833], ["O", 0.3517, 0.8539, 0.7984], ["O", 0.9647, 0.5675, 0.8857], ["O", 0.2752, 0.0145, 0.6257], ["Sn", 0.337, 0.5509, 0.3827], ["O", 0.9075, 0.4052, 0.116], ["O", 0.4612, 0.669, 0.3424], ["O", 0.055, 0.2915, 0.6919], ["La", 0.4033, 0.3913, 0.7274], ["O", 0.9064, 0.4005, 0.508], ["O", 0.8804, 0.6676, 0.08], ["La", 0.5843, 0.6601, 0.1349], ["O", 0.0193, 0.5543, 0.6522], ["O", 0.3008, 0.2702, 0.5859], ["Sn", 0.933, 0.2268, 0.5693], ["O", 0.0583, 0.8193, 0.8575], ["O", 0.2513, 0.9317, 0.0926], ["O", 0.9374, 0.5514, 0.322], ["O", 0.8614, 0.0656, 0.6172], ["O", 0.7074, 0.9878, 0.3103], ["O", 0.6214, 0.233, 0.2795], ["La", 0.2195, 0.2622, 0.4013], ["O", 0.4658, 0.3661, 0.92], ["O", 0.2732, 0.2356, 0.8326], ["O", 0.8057, 0.842, 0.4955], ["O", 0.5196, 0.2093, 0.6766], ["O", 0.5129, 0.797, 0.5922], ["Sn", 0.378, 0.706, 0.6527], ["Sn", 0.6667, 0.0916, 0.1766], ["Sn", 0.9914, 0.1263, 0.2551], ["Sn", 0.9032, 0.2455, 0.0126], ["O", 0.9511, 0.9779, 0.3476], ["La", 0.3377, 0.5505, 0.9708], ["Sn", 0.0213, 0.5429, 0.4757], ["O", 0.5869, 0.7984, 0.9455], ["La", 0.0908, 0.4784, 0.1928], ["O", 0.1609, 0.6285, 0.0453], ["La", 0.4882, 0.0076, 0.6704], ["O", 0.324, 0.1552, 0.0848], ["La", 0.6355, 0.2492, 0.8523], ["O", 0.0469, 0.3235, 0.9248], ["O", 0.3847, 0.7408, 0.0789], ["La", 0.8004, 0.3647, 0.3053], ["O", 0.1707, 0.4707, 0.4227], ["O", 0.6094, 0.0356, 0.5098], ["O", 0.5812, 0.0259, 0.8495], ["O", 0.0594, 0.799, 0.1606], ["O", 0.0157, 0.7224, 0.4637], ["O", 0.4374, 0.6154, 0.7877], ["Sn", 0.0256, 0.7232, 0.998], ["O", 0.6746, 0.7534, 0.3011], ["O", 0.382, 0.1286, 0.358], ["O", 0.839, 0.1755, 0.1699], ["Sn", 0.7026, 0.9306, 0.9282], ["Sn", 0.7885, 0.0133, 0.4635], ["La", 0.5304, 0.8845, 0.3665], ["O", 0.1578, 0.079, 0.2972], ["O", 0.0342, 0.2924, 0.2955], ["O", 0.6793, 0.5165, 0.2576], ["O", 0.8208, 0.1182, 0.9173], ["Sn", 0.0616, 0.4443, 0.7879]]}, "structure_after_r2scan": {"lattice_angstrom": [[11.52, -0.058, 0.122], [-0.058, 11.289, 0.083], [0.122, 0.083, 11.525]], "sites_fractional": [["O", 0.2224, 0.6278, 0.2735], ["La", 0.4685, 0.3149, 0.1335], ["La", 0.6215, 0.6013, 0.436], ["La", 0.5225, 0.2395, 0.459], ["O", 0.4573, 0.5099, 0.1186], ["O", 0.6112, 0.1838, 0.0471], ["O", 0.225, 0.4894, 0.8016], ["La", 0.9433, 0.0196, 0.7933], ["La", 0.4244, 0.9241, 0.9815], ["Sn", 0.197, 0.2361, 0.9876], ["O", 0.6607, 0.3967, 0.4829], ["O", 0.8098, 0.2793, 0.69], ["La", 0.6364, 0.6521, 0.7985], ["Sn", 0.2363, 0.7732, 0.1733], ["O", 0.8037, 0.3567, 0.9255], ["O", 0.6239, 0.4473, 0.7383], ["O", 0.6826, 0.5714, 0.9702], ["O", 0.8051, 0.8513, 0.8131], ["Sn", 0.3168, 0.0378, 0.2174], ["O", 0.2248, 0.7642, 0.6167], ["Sn", 0.8375, 0.5137, 0.9991], ["La", 0.9118, 0.7511, 0.6451], ["O", 0.0888, 0.1423, 0.533], ["O", 0.051, 0.1524, 0.0726], ["O", 0.0472, 0.9067, 0.6427], ["Sn", 0.1973, 0.1711, 0.682], ["O", 0.4941, 0.9873, 0.1826], ["Sn", 0.1917, 0.8911, 0.7409], ["O", 0.7381, 0.9419, 0.0949], ["La", 0.874, 0.7827, 0.2909], ["O", 0.3931, 0.5602, 0.5511], ["O", 0.2955, 0.8774, 0.3146], ["Sn", 0.7542, 0.4276, 0.6232], ["O", 0.76, 0.6054, 0.6134], ["O", 0.8447, 0.1831, 0.4245], ["O", 0.1401, 0.0511, 0.8095], ["O", 0.3897, 0.3913, 0.3502], ["La", 0.1318, 0.9218, 0.4564], ["O", 0.2344, 0.3792, 0.0815], ["O", 0.3503, 0.8526, 0.7988], ["O", 0.9672, 0.5678, 0.8867], ["O", 0.2782, 0.0159, 0.6246], ["Sn", 0.3327, 0.5531, 0.3852], ["O", 0.909, 0.4045, 0.1159], ["O", 0.4576, 0.6711, 0.3406], ["O", 0.0562, 0.2929, 0.6898], ["La", 0.4043, 0.3891, 0.7281], ["O", 0.9051, 0.4016, 0.5082], ["O", 0.8799, 0.669, 0.0801], ["La", 0.5831, 0.6605, 0.1385], ["O", 0.0146, 0.5558, 0.6516], ["O", 0.3036, 0.2729, 0.5816], ["Sn", 0.9332, 0.2268, 0.5706], ["O", 0.0609, 0.8226, 0.8598], ["O", 0.2522, 0.9325, 0.0906], ["O", 0.9367, 0.5551, 0.3236], ["O", 0.861, 0.0615, 0.6185], ["O", 0.7108, 0.9839, 0.3123], ["O", 0.6233, 0.2306, 0.2794], ["La", 0.2186, 0.2623, 0.4], ["O", 0.4648, 0.3611, 0.9199], ["O", 0.2727, 0.2363, 0.8285], ["O", 0.8046, 0.8427, 0.4964], ["O", 0.5195, 0.2111, 0.676], ["O", 0.5091, 0.7998, 0.5865], ["Sn", 0.3778, 0.705, 0.6545], ["Sn", 0.6699, 0.0879, 0.1784], ["Sn", 0.9965, 0.125, 0.2491], ["Sn", 0.9048, 0.2432, 0.0129], ["O", 0.9518, 0.9804, 0.3463], ["La", 0.3365, 0.5499, 0.9722], ["Sn", 0.019, 0.5466, 0.4756], ["O", 0.5891, 0.7994, 0.9474], ["La", 0.0888, 0.4791, 0.1945], ["O", 0.161, 0.6325, 0.0461], ["La", 0.4898, 0.0087, 0.6724], ["O", 0.3253, 0.1548, 0.0777], ["La", 0.6374, 0.2496, 0.8532], ["O", 0.0478, 0.3202, 0.9214], ["O", 0.384, 0.7402, 0.0783], ["La", 0.7999, 0.3643, 0.3063], ["O", 0.1683, 0.472, 0.4272], ["O", 0.606, 0.0383, 0.5074], ["O", 0.5865, 0.0252, 0.8481], ["O", 0.0574, 0.8022, 0.1598], ["O", 0.0172, 0.7277, 0.4625], ["O", 0.4403, 0.6143, 0.7869], ["Sn", 0.026, 0.726, 0.9997], ["O", 0.6704, 0.7525, 0.3046], ["O", 0.3815, 0.1348, 0.3473], ["O", 0.8418, 0.1728, 0.1709], ["Sn", 0.7075, 0.934, 0.9311], ["Sn", 0.7843, 0.0158, 0.4659], ["La", 0.5253, 0.8848, 0.368], ["O", 0.16, 0.0799, 0.2934], ["O", 0.035, 0.2914, 0.2944], ["O", 0.6753, 0.5144, 0.2621], ["O", 0.8224, 0.1112, 0.9217], ["Sn", 0.0628, 0.4464, 0.7859]]}, "run_times": ["r²SCAN and HSE06 on the channel's crystal in our DFT code (8 atoms): 8 s on 16 vCPUs (Intel Xeon).", "melt, quench and vibrations of the glass with PET-MAD, 6 runs (99 atoms): 1,789 to 1,853 s each on 4 vCPUs (AMD EPYC).", "r²SCAN relaxation of the glass in our DFT code, 6 runs (99 atoms): 141 to 544 s each on 16 vCPUs (AMD EPYC).", "levels of the glass in our DFT code, once with HSE06 and twice with dielectric-dependent PBE0, 6 runs (99 atoms): 330 to 465 s each on 16 vCPUs (AMD EPYC).", "melt and quench of the insulator on the channel with PET-MAD, 10 runs (268 atoms): 688 to 6,165 s each on 16 vCPUs (AMD EPYC, Intel Xeon).", "r²SCAN relaxation of the stack in our DFT code, 10 runs (364 atoms): 269 to 639 s each on 16 vCPUs (AMD EPYC, Intel Xeon)."]}